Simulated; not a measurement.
{"formula": "Ca2Nb2O7", "space_group": "P2_1", "property": "Seebeck coefficient against doping and temperature", "of": {"carriers": "electrons"}, "method": {"name": "Boltzmann equation at a constant relaxation time, on HSE06's bands with spin–orbit coupling, as our own script fitted them to its levels and r²SCAN's", "program": "The DFT code and BoltzTraP2 26.3.1", "known_error": "In our only tests with gaps over 1 eV in r²SCAN, on three oxides and TiCoSb, whose gaps reach 2.2 eV, it fell short of all 14 measured coefficients, typically by a third. Our checks add no k-points between the lines that a note describes, so a value can occasionally be off by several times what they show, above all where many bands cross near an edge, as in a supercell."}, "notes": ["Each mass is that of one parabolic band with as many electrons and the same conductivity or Seebeck coefficient.", "While one sign of carrier conducts, the coefficient depends on how the relaxation time changes with energy, and not on its length. The second set of values has scattering in proportion to the density of states, which in doped crystals missed measurements by more, nearly always falling short, and sometimes had the wrong sign.", "Doping only moves the Fermi level in the static crystal's bands, which is crude at 10²¹ per cm³. Phonon drag and polarons are left out, and whether the crystal can be so doped or so heated isn't calculated.", "The remaining notes are on the crystal's structure and ground state.", "In a wide-gap oxide of Ti, V, Nb, Ta, Mo or W, the gap in r²SCAN is typically 0 to 15% below the measured edge of absorption, by our tests."], "caution": "Some of these results are doubtful; see the notes after them.", "values": {"net_doping_per_cm3": [1e+18, 1e+19, 1e+20, 1e+21], "seebeck_coefficient_microvolt_per_K": {"300 K": [-569, -372, -181, -71], "600 K": [-667, -470, -276, -122], "900 K": [-722, -524, -328, -146]}, "seebeck_coefficient_with_scattering_by_density_of_states_microvolt_per_K": {"300 K": [-529, -332, -147, 0], "600 K": [-611, -413, -219, -64], "900 K": [-668, -470, -274, -103]}, "seebeck_coefficient_by_axis_microvolt_per_K": {"best conducting": {"300 K": [-580, -383, -191, -82], "600 K": [-684, -486, -292, -134], "900 K": [-736, -538, -342, -155]}, "second": {"300 K": [-555, -357, -162, 2], "600 K": [-615, -417, -219, -26], "900 K": [-652, -454, -256, -57]}, "third": {"300 K": [-474, -275, -71, null], "600 K": [-558, -360, null, null], "900 K": [null, null, null, null]}}, "conductivity_over_relaxation_time_1e18_per_ohm_m_s": {"300 K": [0.014, 0.14, 1.3, 9.1], "600 K": [0.011, 0.11, 1.1, 8.5], "900 K": [0.0091, 0.091, 0.89, 7.5]}, "conductivity_over_relaxation_time_by_axis_1e18_per_ohm_m_s": {"best conducting": {"300 K": [0.03, 0.3, 2.9, 23], "600 K": [0.026, 0.26, 2.5, 22], "900 K": [0.023, 0.23, 2.3, 20]}, "second": {"300 K": [0.011, 0.11, 1.0, 3.7], "600 K": [0.0068, 0.068, 0.62, 2.8], "900 K": [0.0041, 0.041, 0.39, 2.1]}, "third": {"300 K": [0.0018, 0.017, 0.11, null], "600 K": [0.00062, 0.006, null, null], "900 K": [null, null, null, null]}}, "fermi_level_above_the_conduction_band_bottom_eV": {"300 K": [-0.11, -0.05, 0.02, 0.16], "600 K": [-0.28, -0.16, -0.04, 0.13], "900 K": [-0.48, -0.3, -0.12, 0.1]}, "conductivity_mass_in_electron_masses": {"300 K": [2.0, 2.0, 2.1, 3.1], "600 K": [2.5, 2.5, 2.6, 3.3], "900 K": [3.1, 3.1, 3.2, 3.7]}, "seebeck_mass_in_electron_masses": {"300 K": [1.8, 1.8, 1.8, 2.4], "600 K": [1.9, 1.9, 2.0, 2.3], "900 K": [2.0, 2.0, 2.0, 2.0]}, "highest_power_factor_over_relaxation_time_1e10_W_per_m_K2_s": {"300 K": 4.6, "600 K": 13, "900 K": 16}, "doping_at_that_power_factor_per_cm3": {"300 K": 1e+21, "600 K": 9e+20, "900 K": 7e+20}, "seebeck_coefficient_at_that_power_factor_microvolt_per_K": {"300 K": -71, "600 K": -126, "900 K": -172}, "with_a_coefficient_of_at_least_100_microvolt_per_K": {"highest_power_factor_over_relaxation_time_1e10_W_per_m_K2_s": {"300 K": 4.4}, "doping_at_that_power_factor_per_cm3": {"300 K": 1e+20}, "seebeck_coefficient_at_that_power_factor_microvolt_per_K": {"300 K": -163}}, "gap_of_these_bands_eV": 4.6}, "structure": {"cell": {"a": 7.677, "b": 5.484, "c": 13.432, "beta": 98.31}, "sites": [["Ca", "2a", 0.1398, 0, 0.0661], ["Ca", "2a", 0.23, 0.4196, 0.4144], ["Ca", "2a", 0.2829, 0.9034, 0.6233], ["Ca", "2a", 0.3581, 0.4278, 0.8982], ["Nb", "2a", 0.0323, 0.4177, 0.616], ["Nb", "2a", 0.0784, 0.9368, 0.823], ["Nb", "2a", 0.4119, 0.4411, 0.1742], ["Nb", "2a", 0.4739, 0.9171, 0.382], ["O", "2a", 0.0163, 0.0981, 0.6807], ["O", "2a", 0.05, 0.6866, 0.52], ["O", "2a", 0.0731, 0.206, 0.9047], ["O", "2a", 0.1171, 0.611, 0.7244], ["O", "2a", 0.1358, 0.716, 0.9269], ["O", "2a", 0.1729, 0.3327, 0.1941], ["O", "2a", 0.2225, 0.9837, 0.3899], ["O", "2a", 0.2716, 0.3151, 0.5873], ["O", "2a", 0.3269, 0.0067, 0.8022], ["O", "2a", 0.3664, 0.7328, 0.1149], ["O", "2a", 0.4128, 0.2374, 0.0617], ["O", "2a", 0.4277, 0.5947, 0.3215], ["O", "2a", 0.4608, 0.6849, 0.5213], ["O", "2a", 0.4964, 0.608, 0.7274]], "relaxed_in": "r²SCAN", "starting_structure": "a calculated one from the Materials Project"}, "ground_state": {"method": "r²SCAN", "program": "dft", "energy_above_hull_meV_per_atom": 0, "magnetic_order": "none"}, "notes_on_the_results": {"notes": ["The bands are r²SCAN's, corrected by a fit to HSE06's own levels at 34 k-points. Near the edges the fit misses a point that is left out of it by about 5 meV, on average.", "The bands have a gap of 4.60 eV, against a gap of 3.59 eV in r²SCAN with spin–orbit coupling.", "The sums count the calculated bands' states within 1.2 eV of the band edges, with BoltzTraP2's limit on the Fermi function's argument (fd._FD_XMAX) set to 60. For the second set, our script finds the mean squared velocity at each energy in bins of 0.005 meV, on up to eight randomly shifted k-meshes.", "BoltzTraP2 interpolated the bands from 335 k-points that symmetry leaves distinct, and misses further points near the edges by about 2 meV. The crystal's lattice planes lie up to 13.3 Å apart, so each k-point near a band edge was put on a line of 16 across the zone, at right angles to those planes. As a check, the sums were repeated with lines of half as many, and with a Fourier series that is smoother from one line to the next, each time with other random shifts. That changes the given tables of Seebeck coefficients and conductivities by 3% or less, with a coefficient's size taken as at least 86 μV/K and at most 500. The values along an axis are null wherever it conducts under 2% as well as the best, since the fit's errors of a few meV can exceed the bands' own dispersion along it.", "The values without an axis are for grains of all orientations side by side. In so low a symmetry the axes are the conductivity's principal ones, which are found anew at each doping and temperature. It can conduct under 5% as well along the third as it does at best, so the coefficient there is of little use.", "The highest power factor is sought among the dopings of 10¹⁷ to 10²¹ per cm³ that give the coefficient the carriers' own sign, and leave the Fermi level within 0.5 eV of the gap. At 300 K it is still rising at one of those limits. At 300 K its coefficient is under 100 μV/K in size, so the carriers' own conduction of heat would leave a poor thermoelectric."]}, "run_times": {"this_property": ["r²SCAN+SOC single point with band energies, 5 runs (44 atoms, 18 k-points): from 41 s (bands at 4 k-points) to 2.3 min (bands at 28 k-points) on 16 vCPUs (AMD EPYC), summing to 7.1 min.", "Gaussian-process model of a hybrid's correction to the bands, 3 runs: 1 to 2 s each on 4 vCPUs (AMD EPYC), summing to 5 s.", "HSE06+SOC single point with band energies, 5 runs (44 atoms, 9 k-points, bands at 6 k-points, light settings): 8.8 to 16 min each on 8 vCPUs (AMD EPYC), summing to 68 min.", "r²SCAN+SOC single point with band energies, 7 runs (44 atoms, 18 k-points): from 2.6 min (bands at 40 k-points) to 22 min (bands at 41 k-points) on 16 vCPUs (Intel Xeon), summing to 52 min.", "BoltzTraP2, band interpolation and Boltzmann transport, 3 runs (44 atoms, 78 bands): from 84 s to 1.9 min (both of those: 335 irreducible k-points) on 4 vCPUs (AMD EPYC), summing to 4.8 min.", "Together these used 25 vCPU-hours."]}}